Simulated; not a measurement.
{"formula": "CaRuIrB2", "space_group": "I-4m2", "property": "orbital make-up of the electronic states", "method": {"name": "r²SCAN, with Löwdin's projections of the states", "program": "our DFT code", "known_error": "In our tests on 61 crystals, our DFT code and VASP agreed within 0.05 eV on a centre and 1 point on a share nine times in ten, but another choice of orbitals often changes a share by 10 to 60% of itself, and typically moves a centre by 0.1 eV, or by 0.3 for an early metal's d and 0.7 for a metal's p."}, "notes": ["Our DFT code projects the states on free atoms' orbitals, made orthogonal by Löwdin's method, and our own script averages over energy, so counts and shares are approximate.", "A shell's centre is the mean energy of the middle 80% of its filled states, over all its element's atoms, and its marks are the means around their 10% and 90% points. Its count includes its share of the bonds, so a formally empty shell has one too.", "Energies are from the Fermi level, and states are counted down to −12 eV, or −17 for B 2p. A shell may have gaps between its marks, so its centre is a mean and needn't be a level. Weight in a distant band can pull a mark far out, and the centre too.", "Densities of states are of both spins, and are converged to about 5%, except beside narrow peaks and in dips. Those at the Fermi level are averaged over about 0.1 eV, so beside a steep edge they take in its tail.", "The rest of the states lies in shells that aren't named, such as most elements' outer s, or in no orbital, as between the atoms. Most metals' empty p shells aren't projected on, so their neighbours' counts and shares take in part of that weight.", "The empty d shell of Ca is projected on for the shares, and not for the counts.", "The d shell of Ca is wide enough to take in part of the neighbours' states, so its weight at the Fermi level can be too high.", "These states are calculated without spin–orbit coupling, which would split Ir 5d."], "structure": {"cell": {"a": 3.971, "c": 9.781}, "sites": [["Ca", "2a", 0, 0, 0], ["Ru", "2c", 0, 0.5, 0.25], ["Ir", "2d", 0, 0.5, 0.75], ["B", "4e", 0, 0, 0.3171]], "relaxed_in": "r²SCAN", "starting_structure": "a calculated one from the Alexandria database"}, "values": {"filled_shells": {"Ru 4d": {"electrons_per_atom": 7.4, "centre_eV": -2.96, "lower_mark_eV": -6.4, "upper_mark_eV": -0.9}, "Ir 5d": {"electrons_per_atom": 7.9, "centre_eV": -3.84, "lower_mark_eV": -6.8, "upper_mark_eV": -1.3}, "B 2p": {"electrons_per_atom": 2.4, "centre_eV": -4.06, "lower_mark_eV": -6.5, "upper_mark_eV": -1.8}}, "states_at_the_fermi_level_per_eV_per_atom": 0.29, "mean_states_per_eV_per_atom_in_ranges_from_the_fermi_level": {"−1.5 to 0 eV": 0.41, "−0.3 to 0 eV": 0.38, "0 to 0.3 eV": 0.26, "0 to 1.5 eV": 0.24}, "shares_at_the_fermi_level_percent": {"Ru 4d": 30, "B 2p": 25, "Ir 5d": 18, "Ca 3d": 15, "the rest": 12}, "states_at_the_fermi_level_per_eV_per_atom_of_its_element": {"Ca 3d": 0.21, "Ru 4d": 0.45, "Ir 5d": 0.27, "B 2p": 0.18}}, "ground_state": {"method": "r²SCAN", "program": "our DFT code", "energy_above_hull_meV_per_atom": 38, "magnetic_order": "none"}, "notes_on_the_results": {"notes": ["Within 1.5 eV of the Fermi level the density of states, per eV and atom and averaged over about 0.1 eV, is highest (0.58) at −0.95 eV. Within 1.5 eV of the Fermi level it is lowest (0.084) at +0.90 eV."]}, "run_times": {"this_property": ["Our DFT code, r²SCAN single point with density of states, 2 runs (5 atoms, 10×10×10 k-mesh, 18×18×18 k-mesh for the density of states): 37 to 38 s each on 4 vCPUs (AMD EPYC).", "Of these, the runs added for the analysis of the shells (methods run: r²SCAN) used 2.5 vCPU-minutes.", "Of these, the runs added for the analysis of the Fermi level (methods run: r²SCAN) used 2.5 vCPU-minutes.", "A calculation may also rest on runs that weren't added for it."]}}